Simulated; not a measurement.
{"formula": "Zr4Cu3", "space_group": "I4/mmm", "property": "relaxed structure and formation energy", "method": {"name": "r²SCAN", "program": "dft", "known_error": "On alloys and other crystals with few anions or none in our tests, it missed measured formation enthalpies by 0.05 eV per atom and volumes by 1.5% on average. Its competing phases and elements may have used any of our builds. Put on one zero, their energies agreed within 0.13 meV per atom in nine of ten, but about one magnetic run in fifty ended in another state."}, "notes": ["A learned potential took the relaxation's first steps, and DFT finished it. No distortion of lower symmetry was looked for, except any that an order of spins or orbitals brings, so the crystal may be unstable against one.", "The hull is built from a list of measured and predicted phases of these elements, in the same method. Most of those were relaxed by a learned potential and then loosely by DFT, which in a few left the potential's cell as it was.", "In our tests the cohesive energies of 22 transition metals missed by 0.4 eV per atom on average, and a compound carries its elements' errors in proportion.", "The states at the Fermi level are averaged over about 0.1 eV.", "A label such as Zr1 counts that element's sites, in the structure's order.", "The formation energy is relative to ω-Zr (lower in r²SCAN than its usual form) and fcc Cu.", "Our list of phases has no other structure of this formula, so none was compared."], "values": {"formation_energy_eV_per_atom": -0.119, "energy_above_hull_meV_per_atom": 30, "cohesive_energy_eV_per_atom": 5.04, "band_gap_eV": 0.0, "states_at_fermi_level_per_eV_per_atom": 0.65, "unenhanced_sommerfeld_coefficient_mJ_per_K2_per_mol_of_atoms": 1.54, "density_g_per_cm3": 7.25, "volume_Å3_per_atom": 18.19, "magnetic_order": "none", "dimensions_of_bonding": 3, "is_polar": false, "nearest_neighbours_Å": {"Cu–Cu": 2.58, "Zr–Cu": 2.8}, "neighbours": {"Zr1": "5 Cu (1 at 2.80 and 4 at 2.81 Å) and 8 Zr (4 at 3.12 and 4 at 3.25 Å)", "Zr2": "4 Cu at 2.87 Å and 9 Zr (4 at 3.12, 4 at 3.25 and 1 at 3.43 Å)", "Cu1": "8 Zr at 2.87 Å and 4 Cu at 3.25 Å", "Cu2": "4 Cu at 2.58 Å and 5 Zr (1 at 2.80 and 4 at 2.81 Å)"}, "lowest_mixture_of_other_formulas": [{"formula": "Zr2Cu", "space_group": "I4/mmm", "share_of_atoms": 0.626, "formation_energy_eV_per_atom": -0.128, "structure_is_from": "the Materials Project"}, {"formula": "Zr7Cu10", "space_group": "Cmce", "share_of_atoms": 0.374, "formation_energy_eV_per_atom": -0.183, "structure_is_from": "the Materials Project"}], "energy_above_that_mixture_meV_per_atom": 30}, "structure": {"cell": {"a": 3.248, "c": 24.138}, "sites": [["Zr", "4e", 0, 0, 0.1586], ["Zr", "4e", 0, 0, 0.429], ["Cu", "2a", 0, 0, 0], ["Cu", "4e", 0, 0, 0.2746]], "relaxed_in": "r²SCAN", "before_relaxation": {"source": "a calculated one from the Alexandria database", "space_group": "I4/mmm", "cell": {"a": 3.253, "c": 24.451}, "sites": [["Zr", "4e", 0, 0, 0.1578], ["Zr", "4e", 0, 0, 0.4291], ["Cu", "2a", 0, 0, 0], ["Cu", "4e", 0, 0, 0.2746]]}}, "notes_on_the_results": {"notes": ["The relaxed crystal is itself among the listed phases, one from Alexandria.", "No lower state came from starting with parallel spins."]}, "run_times": {"relaxation_and_ground_state": ["The learned potential PET-MAD, first guess at the structure, which DFT may not use (7 atoms): 15 s on 4 vCPUs (Intel Xeon).", "r²SCAN single point, 5 runs (7 atoms): from 5 s (256 k-points, light settings) to 12 s (675 k-points) on 4 vCPUs, summing to 43 s.", "r²SCAN relaxation (7 atoms, 288 k-points, 6 steps): 10 s on 4 vCPUs (AMD EPYC 9R45).", "r²SCAN single point with band energies (7 atoms, 400 k-points, bands at 157 k-points): 19 s on 4 vCPUs (Intel Xeon 6975P-C).", "Together these used 5.8 vCPU-minutes."]}}